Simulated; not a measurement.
{"series": "On fluorinated α-Al₂O₃(0001), with 15.3 F per nm², a reagent hands one Cl to one Al atom that has 1 already, and leaves with one of the surface's halogen atoms", "what_changes": "the reagent", "about": "These values are gathered from the members' own records, and the series may have further members that aren't given here. A pair of members is compared in the methods that have both. The methods disagree on it if two put it in opposite orders, each by more than any stated margin, and it's otherwise too close to tell if one is within that margin. Signs are counted likewise. A percentage is null where the mean size is within the margin. Agreement between methods doesn't show that they're right.", "quantities": [{"quantity": "the adsorption energy, in eV", "methods_and_checks": ["A model of a step in thermal atomic layer etching. Materials and reagents are varied systematically, so this pair needn't be a known or workable etch. A star marks what is bound to the surface. Each gas is the one written molecule, though some would condense or form dimers, as those of Al and Ga do strongly. Plane-wave PAW DFT on slabs in the DFT code, with no zero-point terms. A learned potential proposed the structures, r²SCAN+rVV10 converged them, and any other method is a single point on those. This sort missed our check against the temperatures at which chlorosilanes begin to exchange Cl for F on fluoride powders, which tests only an order. Over 14 cases, the path's highest point over the free reagent in r²SCAN+rVV10 put 16 of 22 like pairs (73%) in the measured order, where the mark was 75% and chance gives 50%. No other reagent or sort of surface was tested. Si(CH₃)₄, which doesn't react, lay above SiCl₄ on 5 of the 5 fluorides that have both values, where the mark was 5 of 6. No single step's measured barrier was found. RPBE has no dispersion term, so can put a state that dispersion binds, as it does a large adsorbed molecule, far too high. The methods' agreement is therefore also counted without it. A search with twice the effort and another seed led DFT to a highest saddle or a product over 0.1 eV lower in 8 of 28 repeated cases (by up to 1.19 eV), and to another sort of outcome in 3. On bare oxides alone, it found a lower one in 4 of 7. "], "members": [{"member": "AlCl(CH₃)₂", "note": "F* + AlCl(CH₃)₂ → Cl* + AlF(CH₃)₂. Its own record lists a doubt.", "r²SCAN+rVV10": -0.41, "HSE06-D3(BJ)": -0.51, "rev-vdW-DF2": -0.35, "RPBE": 0.26, "ωB97M-V": -0.44}, {"member": "BCl₃", "note": "F* + BCl₃ → Cl* + BFCl₂. Its own record lists a doubt.", "r²SCAN+rVV10": -0.33, "HSE06-D3(BJ)": -0.41, "rev-vdW-DF2": -0.28, "RPBE": 0.2, "ωB97M-V": -0.36}, {"member": "SiCl₄", "note": "F* + SiCl₄ → Cl* + SiFCl₃. Its own record lists a doubt.", "r²SCAN+rVV10": -0.32, "HSE06-D3(BJ)": -0.45, "rev-vdW-DF2": -0.28, "RPBE": 0.19, "ωB97M-V": -0.35}, {"member": "TiCl₄", "note": "F* + TiCl₄ → Cl* + TiFCl₃. Its own record lists a doubt.", "r²SCAN+rVV10": -0.36, "HSE06-D3(BJ)": -0.53, "rev-vdW-DF2": -0.31, "RPBE": 0.22, "ωB97M-V": -0.4}], "agreement": {"margin": 0.03, "all methods but RPBE": {"on_each_member's_sign": {"agree": 4, "disagree": 0}, "on_each_pair's_order": {"agree": 2, "disagree": 0, "too_close_to_tell": 4}}, "all methods": {"on_each_member's_sign": {"agree": 0, "disagree": 4}, "on_each_pair's_order": {"agree": 0, "disagree": 3, "too_close_to_tell": 3}}, "HSE06-D3(BJ) against r²SCAN+rVV10": {"on_each_member's_sign": {"agree": 4, "disagree": 0}, "on_each_pair's_order": {"agree": 3, "disagree": 0, "too_close_to_tell": 3}, "mean_difference": -0.12, "mean_absolute_difference_as_percent_of_the_mean_size": 33.8, "mean_absolute_difference_in_changes_between_members_as_percent_of_their_mean_size": 100.0}, "rev-vdW-DF2 against r²SCAN+rVV10": {"on_each_member's_sign": {"agree": 4, "disagree": 0}, "on_each_pair's_order": {"agree": 3, "disagree": 0, "too_close_to_tell": 3}, "mean_difference": 0.05, "mean_absolute_difference_as_percent_of_the_mean_size": 14.1, "mean_absolute_difference_in_changes_between_members_as_percent_of_their_mean_size": 20.0}, "ωB97M-V against r²SCAN+rVV10": {"on_each_member's_sign": {"agree": 4, "disagree": 0}, "on_each_pair's_order": {"agree": 4, "disagree": 0, "too_close_to_tell": 2}, "mean_difference": -0.0325, "mean_absolute_difference_as_percent_of_the_mean_size": 9.2, "mean_absolute_difference_in_changes_between_members_as_percent_of_their_mean_size": 10.0}, "RPBE against r²SCAN+rVV10": {"on_each_member's_sign": {"agree": 0, "disagree": 4}, "on_each_pair's_order": {"agree": 0, "disagree": 3, "too_close_to_tell": 3}, "mean_difference": 0.573, "mean_absolute_difference_as_percent_of_the_mean_size": 161.3, "mean_absolute_difference_in_changes_between_members_as_percent_of_their_mean_size": 176.7}}}, {"quantity": "the reaction energy, in eV", "methods_and_checks": ["A model of a step in thermal atomic layer etching. Materials and reagents are varied systematically, so this pair needn't be a known or workable etch. A star marks what is bound to the surface. Each gas is the one written molecule, though some would condense or form dimers, as those of Al and Ga do strongly. Plane-wave PAW DFT on slabs in the DFT code, with no zero-point terms. A learned potential proposed the structures, r²SCAN+rVV10 converged them, and any other method is a single point on those. This sort missed our check against the temperatures at which chlorosilanes begin to exchange Cl for F on fluoride powders, which tests only an order. Over 14 cases, the path's highest point over the free reagent in r²SCAN+rVV10 put 16 of 22 like pairs (73%) in the measured order, where the mark was 75% and chance gives 50%. No other reagent or sort of surface was tested. Si(CH₃)₄, which doesn't react, lay above SiCl₄ on 5 of the 5 fluorides that have both values, where the mark was 5 of 6. No single step's measured barrier was found. RPBE has no dispersion term, so can put a state that dispersion binds, as it does a large adsorbed molecule, far too high. The methods' agreement is therefore also counted without it. A search with twice the effort and another seed led DFT to a highest saddle or a product over 0.1 eV lower in 8 of 28 repeated cases (by up to 1.19 eV), and to another sort of outcome in 3. On bare oxides alone, it found a lower one in 4 of 7. "], "members": [{"member": "AlCl(CH₃)₂", "note": "F* + AlCl(CH₃)₂ → Cl* + AlF(CH₃)₂. The forms with several ligands are from one search alone. The surface after is in the lowest form that was found with the ligand on that atom, and not the path's own. r²SCAN+rVV10 chose that product, and in RPBE the path's own is lower. Its own record lists a doubt.", "r²SCAN+rVV10": 1.12, "rev-vdW-DF2": 1.03, "RPBE": 1.29, "HSE06-D3(BJ)": 0.97, "ωB97M-V": 1.03}, {"member": "BCl₃", "note": "F* + BCl₃ → Cl* + BFCl₂. The forms with several ligands are from one search alone. The surface after is in the lowest form that was found with the ligand on that atom, and not the path's own. Its own record lists a doubt.", "r²SCAN+rVV10": 0.73, "rev-vdW-DF2": 0.72, "RPBE": 0.96, "HSE06-D3(BJ)": 0.58, "ωB97M-V": 0.63}, {"member": "SiCl₄", "note": "F* + SiCl₄ → Cl* + SiFCl₃. The forms with several ligands are from one search alone. The surface after is in the lowest form that was found with the ligand on that atom, and not the path's own. r²SCAN+rVV10 chose that product, and in RPBE the path's own is lower. Its own record lists a doubt.", "r²SCAN+rVV10": 0.8, "rev-vdW-DF2": 0.79, "RPBE": 1.03, "HSE06-D3(BJ)": 0.68, "ωB97M-V": 0.73}, {"member": "TiCl₄", "note": "F* + TiCl₄ → Cl* + TiFCl₃. The forms with several ligands are from one search alone. The surface after is in the lowest form that was found with the ligand on that atom, and not the path's own. r²SCAN+rVV10 chose that product, and in RPBE the path's own is lower. Its own record lists a doubt.", "r²SCAN+rVV10": 1.13, "rev-vdW-DF2": 1.07, "RPBE": 1.24, "HSE06-D3(BJ)": 0.98, "ωB97M-V": 1.01}], "agreement": {"margin": 0.03, "all methods but RPBE": {"on_each_member's_sign": {"agree": 4, "disagree": 0}, "on_each_pair's_order": {"agree": 5, "disagree": 0, "too_close_to_tell": 1}}, "all methods": {"on_each_member's_sign": {"agree": 4, "disagree": 0}, "on_each_pair's_order": {"agree": 5, "disagree": 1}}, "rev-vdW-DF2 against r²SCAN+rVV10": {"on_each_member's_sign": {"agree": 4, "disagree": 0}, "on_each_pair's_order": {"agree": 5, "disagree": 0, "too_close_to_tell": 1}, "mean_difference": -0.0425, "mean_absolute_difference_as_percent_of_the_mean_size": 4.5, "mean_absolute_difference_in_changes_between_members_as_percent_of_their_mean_size": 19.1}, "HSE06-D3(BJ) against r²SCAN+rVV10": {"on_each_member's_sign": {"agree": 4, "disagree": 0}, "on_each_pair's_order": {"agree": 5, "disagree": 0, "too_close_to_tell": 1}, "mean_difference": -0.143, "mean_absolute_difference_as_percent_of_the_mean_size": 15.1, "mean_absolute_difference_in_changes_between_members_as_percent_of_their_mean_size": 5.9}, "ωB97M-V against r²SCAN+rVV10": {"on_each_member's_sign": {"agree": 4, "disagree": 0}, "on_each_pair's_order": {"agree": 5, "disagree": 0, "too_close_to_tell": 1}, "mean_difference": -0.095, "mean_absolute_difference_as_percent_of_the_mean_size": 10.1, "mean_absolute_difference_in_changes_between_members_as_percent_of_their_mean_size": 10.5}, "RPBE against r²SCAN+rVV10": {"on_each_member's_sign": {"agree": 4, "disagree": 0}, "on_each_pair's_order": {"agree": 5, "disagree": 0, "too_close_to_tell": 1}, "mean_difference": 0.185, "mean_absolute_difference_as_percent_of_the_mean_size": 19.6, "mean_absolute_difference_in_changes_between_members_as_percent_of_their_mean_size": 27.6}}}]}